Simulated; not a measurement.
{"material": "amorphous SiO₂/largely crystalline HfO₂ with an oxide layer of 50% Ho and 50% Tl", "family": "dipole layers between amorphous silica and largely crystalline hafnia", "design": {"dopant": "Ho", "codopant": "Tl", "share": 50}, "added_cations_1e14_per_cm2": {"Ho": 3.63, "Tl": 3.63}, "method": "Learned potentials made this structure. NEP89 quenched the two films, and PET-MAD relaxed them, and then, with every mass set to 25 u, melted the middle of the stack at 5000 K, held it at 3200 K for 4.5 ps, cooled it to 1400 K in 9 ps and then to 100 K, and relaxed it. r²SCAN in our DFT code at 500 eV (PAW, Γ point, dipole correction) then relaxed it for up to 12 steps, towards 0.12 eV/Å. Atoms tagged 0 stayed where the potentials put them, and those tagged 2 moved as one body. The undoped stacks' and crystalline oxides' values were calculated beforehand in our DFT code, with the same PAW files. A threshold shift is the vacuum step of a blank, which is the same stack with a layer of HfO₂, less this stack's. The learned potential is poor for open 4f shells, so it melted Y in place of Ho, and only the DFT relaxation tells the two apart. There Ho is trivalent, with its 4f electrons held in the core, so their levels are left out of the gap.", "check_against_measurements": "This method missed its check: for six elements, differences between mean shifts were 0.32 V off, where 0.25 was allowed and predicting no change gives 0.44. That supports a large change's direction, and not its size. The other quantities are unchecked. No measured shift was compared for Ho. No measured shift was compared for Tl.", "limits": "There is no silicon channel, gate metal or fixed charge, and the layer was put at the interface by hand. The potentials have no explicit long-range electrostatics. PET-MAD's energies favour large dipoles more than r²SCAN's do, so it probably exaggerates differences between layers. The slab's free faces can set its gap. The melt's height is fixed by an assumed volume for each oxide, which the added thickness mostly repeats.", "note": "This is one small glass. Its step scatters from glass to glass by 0.6 to 1.2 V, depending on the layer, so only the mean of many is a prediction. A state's shares are as our DFT code divides it among the atoms, and another division would give other shares.", "caution": "Some of these results are doubtful; see the notes after them.", "zero_of_the_shifts": "The blank only adds HfO₂ to HfO₂, which should shift nothing, yet its vacuum step lies 0.26 ± 0.05 V from that of the stack with no layer, for an unknown cause. So the zero of these shifts is unsure by about that much, and those from the blank were mostly more negative than the measured ones.", "threshold_shift_of_all_cells_V": {"mean": -0.807, "standard_error": 0.076, "cells": 126, "mean_from_the_stack_with_no_layer": -0.536}, "r2SCAN": {"vacuum_step_hafnia_less_silica_eV": -1.396, "slab_gap_eV": 3.651, "highest_filled_state_shares": {"O": 0.65, "Si": 0.03, "Hf": 0.01, "Ho": 0.01, "Tl": 0.31}, "lowest_empty_state_shares": {"O": 0.41, "Si": 0.0, "Hf": 0.55, "Ho": 0.01, "Tl": 0.03}, "threshold_shift_V": -0.99, "largest_force_left_eV_per_angstrom": 0.114, "dopants": {"Ho": {"effective_coordination_number": 5.38, "oxygen_bond_angstrom": 2.267, "share_of_its_oxygens_on_Si": 0.59, "share_of_its_oxygens_on_Hf": 0.41}, "Tl": {"effective_coordination_number": 2.89, "oxygen_bond_angstrom": 2.587, "share_of_its_oxygens_on_Si": 0.8, "share_of_its_oxygens_on_Hf": 0.3}}, "Si_O_Si_bridges": 40, "oxygens_on_one_Si": 16, "O_O_bonds": 0}, "structure_from_the_learned_potentials": {"cell_angstrom": [10.5, 10.5, 29.0], "elements": "O Si Si Si O O O Si O O O Si Si O Si O Si Si Si O Si O O Si O O O Si Si O O O O O Si O O Si O O Si O O O O Si O O Si O O O O Si O Si O O O Si Si O O Si O O O O O O O O Hf O O Hf O O O O Hf O O Hf Hf O Hf O O O Hf O Hf O O O O O Hf O Hf O O O Hf O O Hf O O Hf Hf O O Hf O O O O Hf Hf O O O O Hf O Hf O O Hf O O O Hf O O O Hf O Hf O O Hf Ho O Tl O O Tl O O O O Ho Ho O Tl Tl Ho", "tags": "1110001111100100011011100101100111000101100000110010101100000111001000012121221112122112221111122121211122121111212222112211112222121122222211211111111111111111", "positions_angstrom": [[2.905, 6.955, 18.541], [4.301, 6.143, 18.165], [6.347, 7.482, 9.09], [1.159, 3.825, 5.877], [6.919, 7.622, 5.893], [6.469, 1.469, 6.114], [10.238, 4.261, 9.842], [0.313, 4.201, 11.364], [2.853, 1.741, 11.751], [9.783, 1.166, 9.623], [3.736, 9.357, 11.361], [8.874, 3.632, 6.203], [10.361, 4.846, 8.378], [5.267, 2.614, 12.06], [3.841, 4.795, 5.681], [1.033, 4.197, 7.464], [7.846, 0.888, 6.792], [8.256, 0.736, 9.937], [4.384, 9.821, 9.979], [4.77, 3.497, 5.282], [8.299, 4.387, 13.296], [0.403, 0.432, 12.873], [3.56, 10.046, 14.282], [8.081, 8.376, 6.777], [1.217, 0.791, 8.114], [1.54, 5.173, 11.648], [1.856, 8.238, 7.295], [6.751, 1.931, 12.231], [0.385, 0.066, 9.239], [8.982, 2.022, 6.496], [10.392, 9.069, 8.747], [7.605, 2.925, 13.216], [5.568, 8.731, 9.738], [7.246, 8.069, 12.697], [2.26, 1.358, 7.011], [3.602, 4.779, 7.28], [3.718, 9.927, 8.504], [1.272, 1.185, 11.721], [2.317, 4.683, 5.089], [7.487, 1.91, 10.785], [4.181, 2.179, 10.901], [7.567, 8.204, 8.336], [1.594, 2.268, 5.862], [10.159, 4.002, 5.251], [4.715, 6.122, 5.359], [6.066, 3.047, 6.165], [4.997, 6.944, 12.406], [8.368, 9.96, 10.901], [0.318, 7.854, 7.77], [0.245, 6.421, 8.544], [1.334, 0.033, 10.548], [8.157, 9.908, 6.236], [1.098, 9.82, 15.341], [4.162, 3.597, 8.223], [0.541, 2.622, 11.618], [6.532, 6.769, 11.976], [7.372, 3.883, 5.641], [3.384, 2.216, 7.824], [7.768, 0.681, 8.377], [3.17, 9.232, 7.128], [5.41, 7.195, 6.369], [4.055, 3.484, 9.871], [6.778, 6.552, 10.37], [2.522, 9.148, 15.094], [5.585, 6.609, 7.884], [2.811, 0.039, 6.235], [4.85, 0.888, 10.177], [9.612, 7.793, 6.65], [8.996, 4.578, 7.525], [4.389, 8.449, 6.437], [5.712, 3.369, 7.737], [9.543, 4.596, 12.33], [4.221, 0.046, 23.483], [0.675, 5.418, 16.197], [5.693, 0.048, 22.098], [5.272, 0.375, 19.982], [2.928, 8.804, 23.855], [8.214, 7.046, 21.903], [6.766, 3.081, 17.769], [6.606, 9.01, 20.314], [7.739, 1.399, 17.144], [8.217, 3.547, 21.904], [9.221, 8.146, 19.63], [4.221, 3.547, 23.485], [6.805, 5.3, 22.389], [3.218, 8.741, 16.573], [9.43, 4.787, 16.808], [5.688, 7.048, 22.095], [0.122, 1.797, 23.906], [0.122, 8.798, 23.908], [6.099, 3.528, 19.519], [0.81, 7.841, 17.664], [0.518, 1.856, 18.429], [9.259, 0.56, 18.476], [1.517, 5.244, 20.217], [2.968, 0.048, 21.897], [5.369, 8.796, 23.911], [1.449, 8.675, 20.179], [9.473, 3.547, 23.486], [4.392, 4.777, 19.096], [1.555, 5.302, 22.384], [6.739, 0.173, 18.546], [5.59, 7.124, 18.221], [1.38, 0.207, 17.86], [1.558, 1.799, 22.382], [0.437, 7.05, 22.093], [5.827, 8.331, 15.271], [6.808, 1.797, 22.391], [6.813, 1.761, 20.346], [9.486, 2.889, 17.396], [5.79, 9.191, 17.057], [0.517, 6.924, 19.591], [5.693, 3.548, 22.098], [9.574, 5.771, 18.677], [1.557, 8.8, 22.381], [0.442, 0.049, 22.092], [0.12, 5.299, 23.908], [5.366, 5.298, 23.911], [3.892, 5.701, 16.643], [2.705, 3.587, 19.726], [9.471, 7.048, 23.485], [8.219, 0.041, 21.905], [6.941, 5.293, 20.014], [8.902, 0.654, 15.679], [4.367, 2.203, 19.688], [8.314, 9.907, 19.824], [2.966, 3.55, 21.901], [9.476, 0.045, 23.484], [8.18, 5.3, 23.859], [8.182, 1.8, 23.86], [2.157, 6.666, 16.413], [2.926, 5.303, 23.854], [4.296, 9.764, 18.665], [1.842, 3.258, 17.994], [6.807, 8.798, 22.388], [2.962, 7.057, 21.899], [0.441, 3.55, 22.093], [2.93, 1.8, 23.854], [4.218, 7.049, 23.484], [5.37, 1.797, 23.911], [2.393, 9.145, 18.472], [1.397, 2.02, 20.211], [8.18, 8.797, 23.861], [7.694, 6.804, 18.784], [8.726, 9.873, 13.036], [7.771, 5.967, 16.954], [1.397, 7.731, 11.694], [7.711, 8.574, 17.489], [9.066, 8.372, 14.728], [3.447, 5.008, 13.16], [7.174, 5.543, 12.907], [6.11, 0.502, 16.218], [6.668, 0.473, 12.958], [8.648, 4.754, 14.839], [7.492, 7.0, 14.93], [9.824, 9.33, 16.496], [2.282, 7.575, 14.604], [0.654, 1.755, 14.898], [4.39, 1.862, 15.144], [5.131, 9.131, 13.075]]}, "structure_after_r2SCAN": {"cell_angstrom": [10.5, 10.5, 29.0], "elements": "O Si Si Si O O O Si O O O Si Si O Si O Si Si Si O Si O O Si O O O Si Si O O O O O Si O O Si O O Si O O O O Si O O Si O O O O Si O Si O O O Si Si O O Si O O O O O O O O Hf O O Hf O O O O Hf O O Hf Hf O Hf O O O Hf O Hf O O O O O Hf O Hf O O O Hf O O Hf O O Hf Hf O O Hf O O O O Hf Hf O O O O Hf O Hf O O Hf O O O Hf O O O Hf O Hf O O Hf Ho O Tl O O Tl O O O O Ho Ho O Tl Tl Ho", "tags": "1110001111100100011011100101100111000101100000110010101100000111001000012121221112122112221111122121211122121111212222112211112222121122222211211111111111111111", "positions_angstrom": [[2.912, 7.108, 18.283], [4.306, 6.303, 17.905], [6.346, 7.484, 9.073], [1.159, 3.825, 5.877], [6.919, 7.622, 5.893], [6.469, 1.469, 6.114], [10.232, 4.258, 9.836], [0.329, 4.23, 11.343], [2.866, 1.737, 11.724], [9.796, 1.176, 9.626], [3.722, 9.35, 11.33], [8.874, 3.632, 6.203], [10.361, 4.846, 8.378], [5.274, 2.628, 12.034], [3.841, 4.795, 5.681], [1.033, 4.197, 7.464], [7.846, 0.888, 6.792], [8.263, 0.751, 9.927], [4.389, 9.819, 9.963], [4.77, 3.497, 5.282], [8.288, 4.422, 13.236], [0.343, 0.458, 12.77], [3.567, 10.182, 14.083], [8.081, 8.376, 6.777], [1.217, 0.791, 8.114], [1.545, 5.212, 11.61], [1.856, 8.238, 7.295], [6.762, 1.957, 12.189], [0.382, 0.064, 9.228], [8.982, 2.022, 6.496], [10.392, 9.069, 8.747], [7.607, 2.954, 13.182], [5.576, 8.729, 9.742], [7.28, 8.102, 12.622], [2.26, 1.358, 7.011], [3.602, 4.779, 7.28], [3.718, 9.927, 8.504], [1.278, 1.2, 11.666], [2.317, 4.683, 5.089], [7.5, 1.95, 10.748], [4.19, 2.175, 10.88], [7.567, 8.204, 8.336], [1.594, 2.268, 5.862], [10.159, 4.002, 5.251], [4.715, 6.122, 5.359], [6.066, 3.047, 6.165], [5.023, 7.013, 12.356], [8.37, 9.992, 10.902], [0.318, 7.854, 7.77], [0.245, 6.421, 8.544], [1.364, 0.041, 10.511], [8.157, 9.908, 6.236], [1.081, 9.947, 15.162], [4.162, 3.597, 8.223], [0.591, 2.659, 11.599], [6.55, 6.81, 11.916], [7.372, 3.883, 5.641], [3.384, 2.216, 7.824], [7.768, 0.681, 8.377], [3.17, 9.232, 7.128], [5.41, 7.195, 6.369], [4.054, 3.489, 9.868], [6.795, 6.54, 10.329], [2.503, 9.295, 14.87], [5.585, 6.609, 7.884], [2.811, 0.039, 6.235], [4.87, 0.883, 10.171], [9.612, 7.793, 6.65], [8.996, 4.578, 7.525], [4.389, 8.449, 6.437], [5.712, 3.369, 7.737], [9.562, 4.608, 12.311], [4.248, 0.203, 23.19], [0.66, 5.566, 16.045], [5.721, 0.204, 21.805], [5.266, 0.555, 19.715], [2.956, 8.961, 23.562], [8.241, 7.203, 21.61], [6.77, 3.236, 17.494], [6.627, 9.147, 20.022], [7.721, 1.54, 16.833], [8.244, 3.704, 21.611], [9.27, 8.344, 19.398], [4.248, 3.704, 23.192], [6.833, 5.457, 22.096], [3.216, 8.87, 16.33], [9.428, 4.947, 16.682], [5.716, 7.205, 21.802], [0.149, 1.954, 23.613], [0.149, 8.955, 23.615], [6.097, 3.682, 19.238], [0.82, 7.998, 17.433], [0.52, 2.004, 18.171], [9.261, 0.677, 18.127], [1.547, 5.391, 19.931], [2.995, 0.205, 21.604], [5.396, 8.953, 23.618], [1.483, 8.844, 19.922], [9.5, 3.704, 23.193], [4.396, 4.927, 18.817], [1.582, 5.458, 22.09], [6.716, 0.372, 18.275], [5.595, 7.279, 17.995], [1.387, 0.362, 17.616], [1.586, 1.956, 22.089], [0.464, 7.207, 21.8], [5.865, 8.424, 15.107], [6.836, 1.954, 22.098], [6.826, 1.927, 20.06], [9.471, 3.028, 17.178], [5.797, 9.335, 16.861], [0.54, 7.092, 19.355], [5.72, 3.705, 21.805], [9.564, 5.925, 18.544], [1.585, 8.956, 22.088], [0.47, 0.206, 21.799], [0.147, 5.456, 23.615], [5.394, 5.455, 23.618], [3.895, 5.863, 16.385], [2.712, 3.744, 19.433], [9.498, 7.205, 23.192], [8.246, 0.198, 21.612], [6.929, 5.435, 19.778], [8.871, 0.73, 15.368], [4.371, 2.358, 19.41], [8.306, 10.074, 19.509], [2.993, 3.706, 21.608], [9.503, 0.202, 23.191], [8.207, 5.457, 23.566], [8.209, 1.956, 23.567], [2.148, 6.818, 16.17], [2.953, 5.46, 23.561], [4.305, 9.913, 18.424], [1.851, 3.384, 17.712], [6.834, 8.955, 22.095], [2.989, 7.214, 21.606], [0.468, 3.707, 21.8], [2.957, 1.957, 23.561], [4.245, 7.206, 23.19], [5.397, 1.954, 23.618], [2.405, 9.304, 18.214], [1.399, 2.18, 19.938], [8.207, 8.954, 23.568], [7.7, 6.993, 18.635], [8.736, 9.958, 13.04], [7.798, 6.176, 16.804], [1.442, 7.817, 11.646], [7.724, 8.792, 17.371], [9.079, 8.43, 14.65], [3.502, 5.047, 13.009], [7.172, 5.569, 12.834], [6.092, 0.627, 15.958], [6.671, 0.498, 12.895], [8.613, 4.828, 14.768], [7.505, 7.066, 14.773], [9.832, 9.473, 16.349], [2.264, 7.729, 14.358], [0.591, 1.899, 14.694], [4.315, 1.994, 14.951], [5.172, 9.188, 13.0]]}, "notes_on_the_results": {"known_limit": "Where our DFT code holds a lanthanide's 4f shell in the core, it uses pslibrary's PAW files with an added f projector. That projector was set by agreement with VASP, so a repeat in VASP isn't wholly independent. "}, "run_times": ["melt and quench of 2 cells with the learned potential PET-MAD, 64 runs (160 atoms): 2,707 to 10,926 s each on 4 vCPUs (AMD EPYC, Intel Xeon).", "r²SCAN relaxation in our DFT code, 126 runs (160 atoms): 123 to 1,698 s each on 16 vCPUs (AMD EPYC, Intel Xeon).", "HSE06 single point in our DFT code, 4 runs (160 atoms): 469 to 783 s each on 16 vCPUs (AMD EPYC, Intel Xeon)."]}